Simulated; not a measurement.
{"formula": "TlAgPaTe3", "space_group": "Cmcm", "property": "magnetic ground state among collinear orders", "method": {"name": "r²SCAN+rVV10", "program": "dft", "known_error": "On compounds of Ce, Yb and the actinides in our tests, it told rightly whether a magnet has a net moment or is an antiferromagnet in 29 of 41, and gave moments to 30 of 43 that have no magnetic order. Its competing phases and elements may have used any of our builds. Put on one zero, their energies agreed within 0.13 meV per atom in nine of ten, but about one magnetic run in fifty ended in another state."}, "notes": ["The moments are spins alone, and a site's is that within a sphere whose radius is about 0.4 of its atom's shortest bond.", "The values with spin–orbit coupling rest on a further run, with no atom moved and the spins started along c. All the others leave it out.", "Few compounds of Pa have been made, so a missing competing phase is likelier than usual.", "A partly filled 5f shell has several states in r²SCAN, and a calculation can end in one that is up to 0.1 eV per atom above the lowest, with another gap and another ranking of the magnetic orders.", "The moments on protactinium are the spins alone, without the orbital moment, which opposes the spin and is usually as large or larger. The real moments on protactinium, and their order, may be quite different, or they may vanish.", "The fillings of the 5f orbitals in these states weren't compared, so some of the difference between them may not be a coupling of the spins.", "With moments on an open 5f shell, the gap in r²SCAN+rVV10 was typically one to two thirds of HSE06's in our tests, both without spin–orbit coupling, which may narrow them.", "With spin–orbit coupling a gap in r²SCAN+rVV10 is usually too narrow, so it needn't be nearer the real one than the gap without."], "caution": "Some of these results are doubtful; see the notes after them.", "values": {"magnetic_order": "antiferromagnetic", "kind_of_order_is_decided_in_this_method": true, "net_moment_μB_per_formula_unit": 0.0, "site_moments_μB": {"Pa": [1.08, -1.08]}, "with_spin_orbit": {"sizes_of_spin_moments_μB": {"Pa": 0.98}}, "without_it_on_the_same_k_points": {"sizes_of_spin_moments_μB": {"Pa": 1.08}}, "list_of_orders": [{"order": "the ground state's order (spins opposed in all of the Pa–Pa pairs at 4.33 Å, all at 5.70 Å and half at 7.97 Å)", "energy_meV_per_magnetic_atom": -61}, {"order": "spins opposed in all of the Pa–Pa pairs at 4.33 Å, half at 5.70 Å and half at 7.97 Å", "energy_meV_per_magnetic_atom": -60}, {"order": "spins opposed in all of the Pa–Pa pairs at 4.33 Å, none at 5.70 Å and half at 7.97 Å", "energy_meV_per_magnetic_atom": -58}, {"order": "parallel spins", "energy_meV_per_magnetic_atom": 0}]}, "structure": {"cell": {"a": 4.442, "b": 15.075, "c": 11.472}, "sites": [["Tl", "4c", 0, 0.2428, 0.25], ["Ag", "4c", 0, 0.5356, 0.25], ["Pa", "4a", 0, 0, 0], ["Te", "4c", 0, 0.9205, 0.25], ["Te", "8f", 0, 0.3609, 0.5498]], "relaxed_in": "r²SCAN+rVV10", "starting_structure": "a calculated one from the Open Quantum Materials Database"}, "ground_state": {"method": "r²SCAN+rVV10", "program": "dft", "energy_above_hull_meV_per_atom": 0}, "notes_on_the_results": {"notes": ["By their coarse meshes of k-points, the list's energies can be several meV off.", "Spins are opposed in all of the Pa–Pa pairs at 4.44 Å and in all at 5.74 Å. The spins form alternating (112) layers, 3.4 Å apart.", "This is the lowest state found from ten collinear starts. The list's distances and energies, per Pa, are from rougher runs with fewer k-points, on the structure relaxed from parallel spins. With the two compared states relaxed and with the full k-points, this state lies 83 meV per Pa below parallel spins. The list leaves out further states, from +1.1 up. In the list, the state at 0 is a metal.", "The ground state's band edges weren't searched for again with spin–orbit coupling, so its gap with that may be too wide."]}}